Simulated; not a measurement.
{"formula": "Cu3TaTe4", "space_group": "P-43m", "property": "shifts of the vibrations at Γ with pressure", "method": {"name": "harmonic modes at Γ, from force constants by displacements in r²SCAN+rVV10, in cells with 2% less and more volume, with the shape and atoms relaxed", "program": "The DFT code, with our own scripts for the modes and their slopes", "known_error": "In our tests on 14 insulators without moments, half of 62 measured slopes, all under 10 cm⁻¹ per GPa, were met within 0.4, and nine in ten within 1.1."}, "notes": ["A Grüneisen parameter is −d ln ν/d ln V, and a slope is that times the frequency over the bulk modulus, both at zero pressure and 0 K.", "In our tests, two codes' Grüneisen parameters differed by up to 0.15 for lines above 170 cm⁻¹, and mostly by up to 0.4 for those from 90 to 150, and none under 90 was compared. For a line near 90 cm⁻¹ that pressure softens fast, they were −5.9 and −4.4.", "Polar modes are taken at their transverse frequencies.", "The values leave out spin–orbit coupling.", "The remaining notes are on the crystal's structure and ground state.", "r²SCAN+rVV10 puts Cu's and Ag's filled d levels too high, so such a compound's gap is typically 0.6 to 1.1 eV too narrow, and can close."], "values": {"highest_mode_slope_cm-1_per_GPa": 2.2, "highest_mode_gruneisen_parameter": 0.38, "least_gruneisen_parameter_of_modes_from_50_cm-1": -0.3, "modes": [{"frequency_cm-1": 64, "symmetry": "T1", "allowed_in": "neither Raman nor infrared", "gruneisen_parameter": -0.3, "slope_cm-1_per_GPa": -0.4, "kinetic_energy_and_motion": "Te 63%, Cu 37%"}, {"frequency_cm-1": 92, "symmetry": "T2", "allowed_in": "Raman and infrared", "gruneisen_parameter": 0.9, "slope_cm-1_per_GPa": 2.1, "kinetic_energy_and_motion": "Te 62%, Ta 23%"}, {"frequency_cm-1": 135, "symmetry": "E", "allowed_in": "Raman", "gruneisen_parameter": 1.1, "slope_cm-1_per_GPa": 3.8, "kinetic_energy_and_motion": "Te 100%"}, {"frequency_cm-1": 139, "symmetry": "T2", "allowed_in": "Raman and infrared", "gruneisen_parameter": 1.1, "slope_cm-1_per_GPa": 4.1, "kinetic_energy_and_motion": "Cu 82%, Ta 16%"}, {"frequency_cm-1": 169, "symmetry": "T1", "allowed_in": "neither Raman nor infrared", "gruneisen_parameter": 1.7, "slope_cm-1_per_GPa": 7.5, "kinetic_energy_and_motion": "Cu 63%, Te 37%; stretches Cu–Te"}, {"frequency_cm-1": 172, "symmetry": "T2", "allowed_in": "Raman and infrared", "gruneisen_parameter": 1.47, "slope_cm-1_per_GPa": 6.7, "kinetic_energy_and_motion": "Cu 68%, Te 30%; stretches Cu–Te"}, {"frequency_cm-1": 181, "symmetry": "A1", "allowed_in": "Raman", "gruneisen_parameter": 0.2, "slope_cm-1_per_GPa": 0.9, "kinetic_energy_and_motion": "Te 100%; stretches Ta–Te"}, {"frequency_cm-1": 226, "symmetry": "T2", "allowed_in": "Raman and infrared", "gruneisen_parameter": 0.38, "slope_cm-1_per_GPa": 2.2, "kinetic_energy_and_motion": "Te 48%, Ta 39%; stretches Ta–Te"}], "bulk_modulus_GPa": 38}, "structure": {"cell": {"a": 5.903}, "sites": [["Cu", "3c", 0, 0.5, 0.5], ["Ta", "1b", 0.5, 0.5, 0.5], ["Te", "4e", 0.2409, 0.2409, 0.2409]], "relaxed_in": "r²SCAN+rVV10", "starting_structure": "a calculated one from the Materials Project"}, "ground_state": {"method": "r²SCAN+rVV10", "program": "dft", "energy_above_hull_meV_per_atom": 0, "magnetic_order": "none"}, "notes_on_the_results": {"notes": ["A separate calculation of its harmonic spectrum, by frozen waves, found no imaginary mode at its own wavevectors."]}, "run_times": {"this_property": ["r²SCAN+rVV10 relaxation in a fixed cell, 3 runs (8 atoms, 256 k-points): from 13 s (2 steps) to 19 s (3 steps) on 4 vCPUs (AMD EPYC), summing to 49 s.", "r²SCAN+rVV10 finite-difference Γ-point phonons with their ground state, 3 runs (8 atoms, 5×5×5 k-mesh): 24 to 28 s each on 16 vCPUs (AMD EPYC), summing to 79 s.", "Together these used 24 vCPU-minutes."]}}